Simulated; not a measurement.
{"property": "formation energy and charge levels of a defect in a 2D semiconductor or insulator", "host": "monolayer WSe₂ (2H) under 2% biaxial tension", "formula": "WSe2", "defect": "an adatom of Hf", "symbol": "Hf_ad", "series": ["Adatoms on monolayer WSe₂ under 2% biaxial tension, with what is put in changing", "Hf_ad in monolayer WSe₂, with the biaxial strain changing"], "method": "Plane-wave PAW DFT in our DFT code, on a free-standing monolayer that repeats only in its plane, with no symmetry and no vibrations. r²SCAN+rVV10 made 114 rough relaxations in a cell of 48 sites at one k-point, from different sites, remade bonds, random moves and net spins, and from the lowest neutral shapes among 120 relaxations in a learned potential. The search had no starts from the learned potential PET-MAD. In 3,051 other cases its starts gave a neutral form over 0.1 eV (4% of a typical gap) below the other first starts' in 1.0%, and such a form of another defect in 2.4%. That test covered only neutral states. r²SCAN+rVV10 relaxed the lowest few at each charge in the main cell of 108 sites at Γ, and HSE06, which has no dispersion here, relaxed the lowest few of those, and each charge's shape at the next. r²SCAN+rVV10 also tried HSE06's lowest. rev-vdW-DF2 relaxed only r²SCAN+rVV10's lowest, or failing that HSE06's. Each of these three functionals has its own lattice, which is strained and held. Forces were brought under 0.025 eV/Å. The charges from −2 to +2 were tried. The screened hybrid is a single point on HSE06's structure. It is r²SCAN with a share of exact exchange that follows the sheet's calculated screening, from 6% at short range to 100% at long range. Spin–orbit coupling is only in the values that name it, which are single points with any moment along the normal. Each listed charge's lowest state in the main cell was tested by our DFT code's search for lower electronic states. A charged cell is corrected to a lone defect by our own form of the dielectric-slab correction (after Komsa and others, Phys. Rev. X 4, 031044), with r²SCAN+rVV10's static polarisabilities and the far atoms' potentials.", "lab_check_and_known_error": "This kind missed its lab check for levels, sites and ionisation energies, and passed it for the type of doping. The levels were measured by tunnelling in Mo and W dichalcogenides on substrates, while these sheets are free, and are themselves uncertain by 0.1 to 0.35 eV. With spin–orbit shifts added, HSE06's one-electron levels missed 21 measured depths by 0.30 eV on average (14% of the gap, against a mark of 10%), mostly by being shallower, and ordered 87% of clearly different pairs rightly. Its charge transition levels missed 12 by 0.29 eV (15%), the screened hybrid's by 0.27 (14%), and both ordered only 55% rightly. HSE06 had the measured type of doping in 24 of 26 cases, and the site, shape or spin in 10 of 14, some of them measured on thicker crystals, and two hosts' ionisation energies missed by 3% on average. Before doubtful measurements were set aside those were 25 of 29, 10 of 15 and, for three hosts, 6%. No formation energy was checked against a measurement. In r²SCAN+rVV10, and mostly in Mo and W dichalcogenides, a cell about twice as large moved formation energies and levels by 0.02 eV on average (under 1% of the mean energy or gap), though a shallow carrier's can move by 0.2. In that functional VASP repeated 49 formation energies to 0.02 eV on average (0.7% of their mean size), and 99 levels to under 0.01 eV (0.3% of the gap). In 59 cases from across this kind, a search with three times the starts found an HSE06 state that was over 0.1 eV lower (4% of a typical gap) at 10 of 195 charges, by up to 0.85 eV, though at none in a Mo or W dichalcogenide.", "definitions": "A defect counts as named while its guests stay near their sites and no other atom leaves its own by most of a bond. Other defects of the same atoms, such as swaps, weren't searched in full. Charge transition levels are thermodynamic, between the lowest shapes and spins found at each charge, and include the weakly screened energy of charging a sheet in vacuum. Of the band gaps, only the screened hybrid's and G₀W₀'s have that energy too, so a level just beyond another method's edge (a negative depth) can be inside a free sheet's gap. The screened hybrid's depths can be a few tenths of an eV too large, as its gap is mostly wider than G₀W₀'s and lacks spin–orbit coupling. A substrate or a dielectric would narrow the gap, and make donors and acceptors shallower. A carrier spreads over the cell if its mean weight on the outer half of the atoms is over 60% of that on all. A charge that is only such a carrier isn't counted, and a method that doesn't hold a charge has no value for its levels. A defect that is positive at mid-gap acts as a donor, and one that is negative as an acceptor, while a neutral one may still be a deep trap. There two charges are given where a level lies within 0.1 eV, and a neutral defect's spread carrier counts as given up. The screening length is 2π times the in-plane polarisability. One-electron levels are Kohn–Sham eigenvalues above that method's valence band, aligned by the far atoms with no charge correction. They're among the ten bands on either side of the last filled one, less those that spread over the cell. Without spin or spin–orbit coupling each holds two electrons. HSE06's solid reservoirs have r²SCAN+rVV10's cells, which are scaled to its own minimum unless they hold layers, chains or molecules. In a limit that is rich in one of the host's elements, the monolayer sets the other's, and no further compound is considered. A method in which the monolayer is unstable against its elements has no such limits. Heights count from the bent sheet, and nearest atoms are in Å from the defect's middle, with z along the normal. Moments are Hirshfeld's. A small v is a vacancy.", "notes": ["In HSE06 the level to the charge +2 lies well inside the valence band, and isn't listed.", "In HSE06 the level to the charge +1 lies well inside the valence band, and isn't listed.", "In r²SCAN+rVV10 the level to the charge -1 lies well inside the conduction band, and isn't listed.", "In r²SCAN+rVV10 the level to the charge -2 lies well inside the conduction band, and isn't listed."], "host_values": {"lattice_constants_Å": {"HSE06": [3.353], "r²SCAN+rVV10": [3.365], "rev-vdW-DF2": [3.37]}, "bonds_in_HSE06_Å": {"W–Se": [2.54]}, "band_gap_eV": {"HSE06": 1.79, "screened hybrid": 2.29, "r²SCAN+rVV10": 1.46, "rev-vdW-DF2": 1.37, "r²SCAN+rVV10 with spin–orbit coupling": 1.17}, "valence_band_from_the_vacuum_eV": {"HSE06": -5.56, "screened hybrid": -5.84, "r²SCAN+rVV10": -5.44, "rev-vdW-DF2": -5.41, "r²SCAN+rVV10 with spin–orbit coupling": -5.17}, "static_screening_length_in_r²SCAN+rVV10_Å": 45.5, "formation_energy_eV_per_formula_unit": {"HSE06": -1.91, "r²SCAN+rVV10": -1.59, "rev-vdW-DF2": -1.45}}, "formation_energy_when_neutral_eV": {"caution": "Some of these results are doubtful; see the notes after them.", "from hcp Hf": {"HSE06": 2.58, "r²SCAN+rVV10": 2.56, "rev-vdW-DF2": 2.49}, "notes_on_the_results": {"caution": ["In HSE06 the neutral adatom has moved one of the sheet's atoms 2.0 Å off its site, so this isn't a plain adatom's value."]}}, "energy_released_as_the_free_neutral_atom_joins_the_sheet_eV": {"HSE06": 3.53, "r²SCAN+rVV10": 4.13, "rev-vdW-DF2": 3.99}, "charge_with_the_Fermi_level_at_mid_gap": {"HSE06": "0", "screened hybrid": "0", "r²SCAN+rVV10": "0", "rev-vdW-DF2": "0"}, "charges_stable_within_the_gap": {"HSE06": [0], "screened hybrid": [0]}, "charge_transition_levels": [], "agreement_of_the_methods": "HSE06, r²SCAN+rVV10 and rev-vdW-DF2 agree on the sign of the formation energy from the elements, and span 0.09 eV, or 3% of the largest. HSE06, screened hybrid, r²SCAN+rVV10 and rev-vdW-DF2 agree on its charge at mid-gap.", "states": [{"charge": 0, "method": "HSE06", "net_spin_μB": 0, "structure": "One Se lies 1.60 Å outwards and 1.14 Å sideways from a site of Se, with 1 Hf at 2.39 Å and 1 W at 3.10 Å. From it, that site's other neighbours are 2 W at 4.33 Å. One Hf lies 0.44 Å outwards and 0.93 Å sideways from a site of Se, with 5 Se at 2.39, 2.69 (×2) and 3.50 (×2) Å and 4 W at 2.75 (×2), 3.33 and 3.64 Å.", "Bader_charges_e": ["Se -0.81", "Hf +1.58"], "one_electron_levels_in_the_gap_eV": {"HSE06": ["0.13: filled, 61% on W, 25% on Se, 14% on Hf"], "r²SCAN+rVV10 with spin–orbit coupling": []}, "nearest_atoms": ["Se 0.00 -1.04 3.31", "Hf 0.00 1.04 2.13", "W 0.00 -1.75 0.29", "W 1.73 1.12 -0.02", "W -1.73 1.12 -0.02", "Se 1.70 3.08 1.70", "Se -1.70 3.08 1.70", "Se -1.77 -2.87 1.72", "Se 1.77 -2.87 1.72", "Se 0.00 0.07 -1.51", "Se 3.35 0.12 1.67", "Se -3.35 0.12 1.67", "W 0.00 4.00 0.01"], "next_states_found": [{"higher_by_eV": {"HSE06": 2.29}, "net_spin_μB": 4, "structure": "One Hf lies 1.74 Å beyond the sheet's outer plane of atoms, in line with a site of W along the normal, with 3 Se at 2.65 Å and 1 W at 3.34 Å."}]}], "lowest_neutral_shapes_of_the_search": [{"method": "r²SCAN+rVV10, roughly, in the small cell", "above_the_lowest_eV": 0.0, "net_spin_μB": 0, "structure": "One Se lies 1.71 Å outwards and 1.08 Å sideways from a site of Se, with 1 Hf at 2.39 Å and 1 W at 3.25 Å. From it, that site's other neighbours are 2 W at 4.37 Å. One Hf lies 0.43 Å outwards and 0.93 Å sideways from a site of Se, with 5 Se at 2.39, 2.68 (×2) and 3.50 (×2) Å and 4 W at 2.76 (×2), 3.33 and 3.63 Å."}, {"method": "r²SCAN+rVV10, roughly, in the small cell", "above_the_lowest_eV": 1.94, "net_spin_μB": 0, "structure": "One Hf lies 0.71 Å beyond the sheet's outer plane of atoms, in line with a site of W along the normal, with 3 Se at 2.42 and 2.49 (×2) Å and 3 W at 2.63 and 3.96 (×2) Å. Of the host's atoms, these have drawn together: W–W from 3.37 to 2.85 Å and W–W from 3.37 to 2.87 Å. Of the host's atoms, these have drawn apart: Se–W from 2.54 to 3.98 Å."}, {"method": "r²SCAN+rVV10, roughly, in the small cell", "above_the_lowest_eV": 2.03, "net_spin_μB": 2, "structure": "One Hf lies 0.91 Å beyond the sheet's outer plane of atoms, in a hollow, with 3 Se at 2.41 and 2.54 (×2) Å and 3 W at 2.68 and 3.99 (×2) Å. Of the host's atoms, these have drawn apart: Se–W from 2.54 to 3.80 Å."}, {"method": "r²SCAN+rVV10, roughly, in the small cell", "above_the_lowest_eV": 2.25, "net_spin_μB": 4, "structure": "One Hf lies 1.69 Å beyond the sheet's outer plane of atoms, in line with a site of W along the normal, with 3 Se at 2.58 (×2) and 2.63 Å and 1 W at 3.32 Å."}], "run_times": ["r²SCAN+rVV10 single point in our DFT code (48 atoms): 22 s on 4 vCPUs (AMD EPYC).", "r²SCAN+rVV10 rough relaxations of the search, up to eight in turn, in our DFT code, 27 runs (49 atoms): 79 to 14,830 s each on 4 vCPUs (AMD EPYC 9755).", "relaxations with a learned potential, and not DFT (49 atoms): 6 s on one shared H100.", "r²SCAN+rVV10 single point in our DFT code, 4 runs (108 to 109 atoms): 34 to 337 s each on 16 vCPUs (AMD EPYC, AMD EPYC 9755).", "r²SCAN+rVV10 relaxation in our DFT code, 11 runs (109 atoms): 138 to 547 s each on 16 vCPUs (AMD EPYC 9755, Intel Xeon Platinum 8488C).", "HSE06 single point in our DFT code (108 atoms): 14 s on one H200.", "HSE06 relaxation in our DFT code, 10 runs (109 atoms): 14 to 46 s each on one H100.", "HSE06 search for a lower electronic state in our DFT code, 2 runs (109 atoms): 49 to 81 s each on one H100.", "r²SCAN+rVV10 search for a lower electronic state in our DFT code, 2 runs (109 atoms): 529 to 942 s each on 16 vCPUs (AMD EPYC 9755).", "screened hybrid single point in our DFT code (108 atoms): 32 s on one H200.", "screened hybrid single point with a search for a lower electronic state in our DFT code, 2 runs (109 atoms): 54 to 110 s each on one H100.", "rev-vdW-DF2 single point in our DFT code (108 atoms): 33 s on 16 vCPUs (AMD EPYC).", "rev-vdW-DF2 relaxation with a search for a lower electronic state in our DFT code, 2 runs (109 atoms): 154 to 630 s each on 16 vCPUs (AMD EPYC 9755).", "r²SCAN+rVV10 spin–orbit single point in our DFT code (108 atoms): 16 s on one H200.", "r²SCAN+rVV10 spin–orbit single point with a search for a lower electronic state in our DFT code, 2 runs (109 atoms): 29 to 38 s each on one H100."]}